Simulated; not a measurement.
{"formula": "Ca2Au2SbAs", "space_group": "P3m1", "property": "band gap", "method": {"name": "HSE06, without phonons or spin–orbit coupling, but for the values that name the coupling", "program": "dft", "known_error": "In our tests HSE06 closed several narrow gaps, of up to 0.3 eV, and an optical one of 0.75 eV. A zero can also be false where the real crystal has a lower symmetry."}, "structure": {"cell": {"a": 4.536, "c": 8.042}, "sites": [["Ca", "1a", 0, 0, 0], ["Ca", "1a", 0, 0, 0.48], ["Au", "1b", "1/3", "2/3", 0.226], ["Au", "1c", "2/3", "1/3", 0.7115], ["Sb", "1b", "1/3", "2/3", 0.7569], ["As", "1c", "2/3", "1/3", 0.2527]], "relaxed_in": "r²SCAN", "starting_structure": "a calculated one from the Open Quantum Materials Database"}, "values": {"band_gap_eV": 0.0, "band_gap_with_spin_orbit_eV": 0.0}, "ground_state": {"method": "r²SCAN", "program": "dft", "energy_above_hull_meV_per_atom": 22, "band_gap_eV": 0.0, "band_gap_with_spin_orbit_eV": 0.0, "magnetic_order": "none"}, "notes_on_the_results": {"notes": ["The valence and conduction bands overlap, by at least 0.51 eV.", "When HSE06 is made self-consistent with spin–orbit coupling, any gap is still under 0.05 eV."]}, "run_times": {"this_property": ["HSE06 single point with band energies (6 atoms, 144 k-points, bands at 6 k-points): 48 s on 16 vCPUs (Intel Xeon).", "HSE06+SOC single point with band energies (6 atoms, 144 k-points, bands at 1 k-point): 7.6 min on 16 vCPUs (Intel Xeon).", "Together these used 2.2 vCPU-hours."]}}